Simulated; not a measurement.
{"formula": "SrAg2BiSb", "space_group": "P4/nmm", "property": "plasma frequency and Fermi velocity", "method": {"name": "r²SCAN+rVV10", "program": "The DFT code and BoltzTraP2 26.3.1", "known_error": "In our tests on 28 metals, its plasma frequencies missed the measured ones by 13% in the median and were mostly too high, most of all in the magnets Fe and FeSn, at 1.7 and 2.6 times the measured."}, "notes": ["BoltzTraP2 interpolated the bands from 528 irreducible k-points. The sums over the Fermi surface are at 300 K, without spin–orbit coupling. The plasma frequency is Drude's, unscreened. All electrons are taken to have one mean free path λ, which isn't calculated. Correlations that make electrons heavier are left out."], "values": {"plasma_frequency_eV": 4.35, "rms_fermi_velocity_1e5_m_per_s": 9.18, "resistivity_times_mean_free_path_1e-16_ohm_m2": 25.3, "lowest_plasma_frequency_eV": 1.26, "highest_plasma_frequency_eV": 5.25, "resistivity_times_mean_free_path_along_best_axis_1e-16_ohm_m2": 17.6, "resistivity_times_mean_free_path_along_worst_axis_1e-16_ohm_m2": 205}, "structure": {"origin_choice": 2, "cell": {"a": 4.7, "c": 12.112}, "sites": [["Sr", "2c", 0.25, 0.25, 0.228], ["Ag", "2a", 0.75, 0.25, 0], ["Ag", "2c", 0.25, 0.25, 0.648], ["Bi", "2b", 0.75, 0.25, 0.5], ["Sb", "2c", 0.25, 0.25, 0.8675]], "relaxed_in": "r²SCAN+rVV10", "starting_structure": "a calculated one from the Open Quantum Materials Database"}, "ground_state": {"method": "r²SCAN+rVV10", "program": "dft", "energy_above_hull_meV_per_atom": 55, "magnetic_order": "none"}, "notes_on_the_results": {"notes": ["The plasma frequency is 5.25 eV in the ab plane and 1.26 along c, with a root mean square of 4.35. On their own k-mesh, these sums have 0.23 states per eV and atom at the Fermi level.", "The resistivity times λ is 17.6 × 10⁻¹⁶ Ω m² in the ab plane and 205 along c, with a harmonic mean of 25.3."]}, "run_times": {"this_property": ["r²SCAN+rVV10 single point with band energies, 7 runs (10 atoms, 196 k-points): from 10 s (bands at 40 k-points) to 30 s (bands at 320 k-points) on 16 vCPUs (AMD EPYC), summing to 2.3 min.", "BoltzTraP2, band interpolation and Boltzmann transport, 4 runs (10 atoms): from 4 s (5 bands, 40 irreducible k-points) to 8 s (6 bands, 528 irreducible k-points) on 4 vCPUs (AMD EPYC), summing to 23 s.", "Together these used 38 vCPU-minutes."]}}